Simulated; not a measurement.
{"formula": "Cu8SiSe6", "space_group": "Pmn2_1", "property": "point defect", "of": {"defect": "Al on Si's site"}, "method": {"name": "r²SCAN supercell at one k-point, searched from several starting structures in PBEsol, corrected for its size, and set against HSE06's band edges", "program": "VASP 6.6.1, with our DFT code for the band edges and the permittivity, and pydefect 0.10.1 for the correction", "known_error": "Twenty-four acceptors' levels were 0.26 eV from measured ones on average, and mostly too deep; formation energies were 0.5 eV off for Schottky and Frenkel pairs, nearly all in halides, and a like calculation of neutral oxygen vacancies was 0.8 eV off."}, "notes": ["Only the nearest neighbours are listed, so longer bonds may be left out.", "The remaining notes are on the crystal's structure and ground state.", "r²SCAN puts Cu's and Ag's filled d levels too high, so such a compound's gap is typically 0.6 to 1.1 eV too narrow, and can close."], "caution": "Some of these results are doubtful; see the notes after them.", "structure": {"cell": {"a": 7.23, "b": 7.201, "c": 10.213}, "sites": [["Cu", "2a", 0, 0.0866, 0], ["Cu", "2a", 0, 0.2516, 0.442], ["Cu", "4b", 0.2176, 0.601, 0.8134], ["Cu", "4b", 0.1886, 0.6492, 0.1274], ["Cu", "4b", 0.1868, 0.0032, 0.2069], ["Si", "2a", 0, 0.7547, 0.4762], ["Se", "2a", 0, 0.2838, 0.207], ["Se", "2a", 0, 0.5035, 0.6096], ["Se", "2a", 0, 0.7589, 0.9555], ["Se", "2a", 0, 1.0077, 0.6029], ["Se", "4b", 0.2396, 0.2519, 0.8557]], "relaxed_in": "r²SCAN", "starting_structure": "a measured one from the Crystallography Open Database"}, "values": {"host_band_gap_eV": 1.29, "stable_charges": [0, -1], "transition_levels": [{"charges": "0/-1", "above_valence_band_eV": 0.03, "below_conduction_band_eV": 1.26, "kind": "shallow acceptor"}], "formation_energy_with_fermi_level_at_valence_band_top_eV": {"0": 0.87, "-1": 0.9}, "formation_energy_with_fermi_level_in_mid_gap_eV": 0.26, "growth_for_these_energies": {"favours_the_defect": "most", "chemical_potentials_from_elements_at_0_K_eV": {"Al": -2.06, "Si": -0.97}, "in_equilibrium_with": ["the phases into which the crystal would decompose, in its place", "elemental Cu", "solid Cu₃Se₂ from the Materials Project", "solid Cu₃SiSe₄ from OQMD", "solid CuAlSe₂ from the Materials Project"]}}, "ground_state": {"method": "r²SCAN", "program": "our DFT code", "energy_above_hull_meV_per_atom": 74, "magnetic_order": "none"}, "notes_on_the_results": {"notes": ["By its imaginary polar vibration the perfect crystal would distort at 0 K, and these numbers are for the undistorted form.", "Charges from +1 to −1 were calculated, in a supercell of 60 atoms whose images lie 10.2 Å apart. There, at one mean-value k-point, away from Γ, VASP relaxed eight defect structures with PBEsol, and then, with r²SCAN, the best at each charge that the defect held. A relaxation stops, often at its first step in the second functional, once it is predicted to gain under 4 meV more in the first or 8 meV in the second, and that gain is counted. One that runs out of steps may have up to 50 meV left. The size correction (after Kumagai and Oba) uses a static permittivity taken as 16.4 to 18.5 by axis. In our DFT code's perturbation theory with r²SCAN a polar vibration is imaginary, at 25i cm⁻¹, so the crystal has no static permittivity of its own, and that vibration is taken as real and very soft.", "Aligned by the mean electrostatic potential, HSE06's valence-band top lies 0.61 eV below r²SCAN's, and its conduction-band bottom 0.09 eV above r²SCAN's, whose gap is 0.59 eV with the supercell's settings. Unless it is said below, a deep level stays put while those edges move, so its depth changes by that edge's shift.", "The level (0/−1) is shallow: no deeper state of its hole was found by a search that began in PBEsol, and a hydrogen-like model with a calculated band mass of 0.77 free-electron masses binds it by roughly 0.034 eV.", "At a charge of −1, it has 4 Se at 2.32 Å, where Si had 4 Se at 2.23 to 2.26 Å.", "These energies put the crystal 74 meV per atom above its competing phases of other formulas, so it is taken as level with them, which narrows the chemical potentials' range or fixes them.", "With the Fermi level less than 0.39 eV below the conduction-band bottom its energy is below zero, so it would form until it had pushed the Fermi level back. No growth is in equilibrium with so unstable a crystal. Its own atoms' chemical potentials are on average 0.07 eV higher than those that are used, and one element's may be many times that, which would shift the formation energies, but not the levels."]}, "run_times": {"this_property": ["Our DFT code, r²SCAN single point (30 atoms, 24 k-points): 47 s on 4 vCPUs (AMD EPYC).", "Our DFT code, HSE06 single point with band energies (30 atoms, 36 k-points, bands at 2 k-points): 11 min on 32 vCPUs (AMD EPYC).", "Our DFT code, r²SCAN single point with band energies (30 atoms, 32 k-points, bands at 4 k-points): 61 s on 4 vCPUs (AMD EPYC).", "Our DFT code, r²SCAN DFPT Γ-point phonons, permittivity and Born charges with their ground state (30 atoms, 72 k-points, further k-points of its own for the field's response): 12 min on 16 vCPUs (AMD EPYC).", "Our DFT code, r²SCAN DFPT Γ-point phonons with their ground state (30 atoms, 280 k-points): 26 min on 16 vCPUs (AMD EPYC).", "pydefect, finite-size charge corrections, 7 runs: 2 s each on 4 vCPUs (Intel Xeon), summing to 14 s.", "Its runs, timed or not, include those on the perfect crystal, and any on an element, but not those behind its hull of competing phases."]}}